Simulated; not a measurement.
{"step": "MoNF5* → MoNF4* + F*", "face": "β-Mo₂N(001)", "about": "Part of a network of reactions for the thermal atomic layer deposition of Mo2N on itself. The slab was cut from the crystal at rev-vdW-DF2's lattice (a = 4.244, c = 7.987 Å), and is 10.3 Å thick, with its lowest 67% of atoms held and Mo and N outermost. In rev-vdW-DF2 it had the lowest surface energy of 12 endings with the film's own formula, of 8 low-index faces that aren't polar, each in its smallest cell. In rev-vdW-DF2's tests of this slab with Cl, CO and an adatom, a finer k-mesh than the energies' moved an energy of adsorption by up to 0.03 eV (1.3%), a wider cell (where the site was the same) by 0.01 eV (0.4%), and more held layers by 0.01 eV (0.6%), where the percentages are of those energies' mean size. In rev-vdW-DF2 3.5% of the bulk crystal's phonon modes are imaginary, down to 125i cm⁻¹, so it may distort, though this slab didn't. By that functional's static energies this ending would take up more N wherever the film is stable, so a lone fragment here binds to a face that would probably be partly covered. Vibrations are taken on a rigid slab, so by the reduced mass the stretch of a bond to one of its N, other than H's, can be a quarter or more too low. The film is taken to be this form of the crystal, though it may grow in another, or be amorphous.", "method": "Plane-wave PAW DFT in our DFT code. rev-vdW-DF2 made the structures and vibrations, from starts that learned potentials proposed, and r²SCAN+rVV10, optB88-vdW and RPBE are single points on those structures. optB88-vdW is close kin to rev-vdW-DF2, so their agreement shows little, and RPBE has no dispersion, so it binds large fragments too weakly. A star marks what is adsorbed. Each fragment is alone in its cell on a clean face, where a film that grows is crowded and rough. Energies are electronic, with no zero-point energy unless they say so. The slab is Mo72N36, with its lowest 72 atoms held, in a cell of 1.08 nm² by 27.5 Å, with a dipole correction. Its k-mesh is 2×2 shifted for structures and 3×3 shifted for energies, which are extrapolated from a Gaussian smearing of 0.2 eV. Each energy had a search for lower electronic states. rev-vdW-DF2's also tested for a magnet, and the other methods have spin only where it found one. Wavenumbers are with the slab held still, so by the reduced mass the stretch of a bond to one of its atoms is too low, by up to about half where that atom is much the lighter. Reactants and products are each at their lowest found, and apart, from runs that aren't among those timed here. Atoms count as bonded within 1.22 times the sum of their covalent radii plus 0.1 Å, and hollows of different stacking aren't told apart.", "search": "The learned potential PET-MAD began 18 scans and 40 guesses with the bonds half made, and refined the lowest, which it also tried at 24 other places. Another learned potential climbed from 32 copies of the lowest tops. DFT tried 3 of the lowest paths, and a lower one may exist. Moves between sites and conformers are taken to be faster than the step. One calculator jumped between all these structures, which is the likely cause of any warning on its trajectory's energy.", "known_errors": ["Against 15 barriers of small molecules on Ru, Rh, Ir and NiAl, derived from measurements (three are those of functionals that match molecular beams, one of them RPBE), the mean absolute error was 0.41 eV (46% of the mean size) in rev-vdW-DF2, 0.50 (55%) in r²SCAN+rVV10, 0.35 (39%) in optB88-vdW and 0.16 (18%) in RPBE. On average rev-vdW-DF2 put the 7 from the gas 0.56 eV (77%) too low, the 5 splittings on the surface 0.29 eV (31%) too low and the 3 recombinations 0.28 eV (22%) too high. In rev-vdW-DF2, 29 differences between them of over 0.2 eV (0.87 on average) were 58% off, and 86% had the right sign. So rev-vdW-DF2 missed our pass mark (0.2 eV and 25%, with differences under 50% off and 85% right in sign). RPBE met it. Trends between faces are barely tested. No measured case had a halogen, a precursor or a large ligand, or was on Mo or a silicide.", "In all 26 whole reactions that were checked against tabulated enthalpies (of metal halides, carbonyls and RuO₄), all four methods put the way from the gaseous precursor to the film too far uphill, by a mean 1.6 to 1.9 eV a molecule (47% to 57% of the mean size). Their spread doesn't show this error, and how it's shared among the steps is unknown.", "A random 162 steps were searched again on PET-MAD alone, about three times as hard and from another seed. In rev-vdW-DF2 its top was over 0.1 eV lower (about 14% of a typical barrier) in 24, and that much higher in 11. Only 10 of the lower ones were converged saddles that lead to the products, and those were at most 0.5 eV lower.", "As a test of the program alone, VASP made r²SCAN+rVV10 single points on the same structures for 1099 steps of smaller fragments without spin. Its barriers differed from our DFT code's by a mean 0.004 eV (0.6% of their mean size), and by at most 0.03."], "outcome": "The top is a saddle that was converged on DFT's forces, with a negative curvature along its mode. DFT relaxations from its two sides gave the structures before and after it. Those could stop at 0.05 eV/Å, so either may be a shelf and no true minimum.", "top_above_the_reactants_eV": {"rev-vdW-DF2": 0.57, "r²SCAN+rVV10": 0.59, "optB88-vdW": 0.54, "RPBE": 0.54, "range": "0.05 eV, 9% of their mean size (0.05 eV without RPBE)"}, "reaction_energy_eV": {"rev-vdW-DF2": -1.41, "r²SCAN+rVV10": -1.27, "optB88-vdW": -1.39, "RPBE": -1.82, "range": "0.55 eV, 37% of their mean size (0.14 eV without RPBE)", "signs": "agree"}, "rates": {"about": "By transition-state theory, at kT/h over the highest in free energy of the top and the two sides, with no tunnelling, diffusion or count of equivalent paths. Where two fragments meet, a constant is per site, and is to be multiplied by both coverages. The adsorbate's atoms vibrate harmonically on a rigid slab, with imaginary modes and those under 50 cm⁻¹ raised to that, which understates the entropy of what is loosely bound.", "°C": [200, 300, 400], "forward": {"rev-vdW-DF2_zero_point_change_to_the_top_eV": -0.02, "rev-vdW-DF2_prefactor_over_the_top_at_300_°C_per_s": "8.9e+12", "log10_rate_constant_per_s": {"rev-vdW-DF2": [7.1, 8.2, 8.9], "r²SCAN+rVV10": [6.9, 8.0, 8.8], "optB88-vdW": [7.4, 8.4, 9.1], "RPBE": [7.4, 8.4, 9.1], "range": [0.5, 0.4, 0.3], "range_without_RPBE": [0.5, 0.4, 0.3]}}, "backward": {"rev-vdW-DF2_zero_point_change_to_the_top_eV": -0.04, "rev-vdW-DF2_prefactor_over_the_top_at_300_°C_per_s": "5.8e+12", "log10_rate_constant_per_s": {"rev-vdW-DF2": [-8.0, -4.3, -1.7], "r²SCAN+rVV10": [-6.7, -3.3, -0.9], "optB88-vdW": [-7.5, -3.9, -1.4], "RPBE": [-12.0, -7.6, -4.6], "range": [5.3, 4.3, 3.7], "range_without_RPBE": [1.3, 1.0, 0.8]}}}, "in_rev-vdW-DF2": {"apart": {"MoNF5*": "Mo to 4 Mo; F to 1 Mo (×4); N to 5 Mo", "MoNF4*": "Mo to 4 Mo; F to 1 Mo (×3); N to 1 Mo", "F*": "F to 1 Mo"}, "along_the_path": {"before": {"eV_against_the_top_on_the_structures_mesh": -0.57, "parting_Mo1–F2_Å": 2.06, "bonded": "Mo to 4 Mo; F to 1 Mo (×4); N to 5 Mo"}, "top": {"eV_against_the_top_on_the_structures_mesh": 0.0, "parting_Mo1–F2_Å": 2.78, "bonded": "Mo to 4 Mo; F to 1 Mo (×4); N to 5 Mo"}, "after": {"eV_against_the_top_on_the_structures_mesh": -0.37, "parting_Mo1–F2_Å": 3.44, "bonded": "Mo to 4 Mo; F to 2 Mo; F to 1 Mo (×3); N to 5 Mo"}}, "at_the_top": {"bonds_to_the_slab_Å": {"Mo1–Mo(s)": [2.57, 2.95, 3.19, 3.35], "F2–Mo(s)": [2.04], "F3–Mo(s)": [2.14], "F5–Mo(s)": [2.12], "F6–Mo(s)": [2.17], "N7–Mo(s)": [2.05, 2.07, 2.12, 2.19, 2.34]}, "own_bonds_Å": {"Mo1–F3": 2.06, "Mo1–F4": 1.88, "Mo1–F5": 2.08, "Mo1–F6": 2.04, "Mo1–N7": 2.11}, "bader_charge_e": -2.81, "bader_charges_e": {"Mo1": 1.91, "F2": -0.7, "F3": -0.68, "F4": -0.59, "F5": -0.68, "F6": -0.66, "N7": -1.39}, "work_function_eV": {"clean": 4.15, "with_it": 5.28}, "d_band_centre_of_the_bonded_atoms_when_clean_eV": -0.33, "moment_of_the_cell_μB": 0.78, "largest_move_of_a_slab_atom_Å": 0.35, "wavenumbers_cm-1": "163i 68 88 122 127 146 169 175 211 221 311 317 325 332 405 414 427 449 489 603 642", "structure_Å": "Mo1 0.00 0.00 1.89; F2 1.68 2.20 1.61; F3 1.31 -1.59 1.92; F4 0.37 0.34 3.70; F5 -1.60 1.33 1.94; F6 -1.42 -1.47 1.85; N7 -0.50 -0.08 -0.16; Mo(s) 1.15 1.17 -0.08; Mo(s) -1.79 -1.84 -0.25; Mo(s) 1.22 -1.67 -0.21; Mo(s) -2.07 1.35 -0.13; Mo(s) -0.30 -0.46 -2.17"}}, "doubts": ["Some of these results are doubtful; see the notes after them."], "notes_on_the_results": {"doubts": ["MoNF5* has a moment in r²SCAN+rVV10 that differs from rev-vdW-DF2's by over 2 μB, so that energy may include the slab's own magnetism.", "The top has a moment in r²SCAN+rVV10 that differs from rev-vdW-DF2's by over 2 μB, so that energy may include the slab's own magnetism."]}, "run_times": ["a search for a fragment's poses with the learned potential PET-MAD (115 atoms): 784 s on 16 vCPUs (AMD EPYC).", "a search for a step's saddles with the learned potential PET-MAD (115 atoms): 1,185 s on 16 vCPUs (Intel Xeon).", "rev-vdW-DF2 search for a saddle and its ends in our DFT code, with the learned potential PET-MAD choosing the steps (115 atoms): 10,387 s on 16 vCPUs (Intel Xeon).", "rev-vdW-DF2 relaxation of a slab in our DFT code (108 atoms): 56 s on 16 vCPUs (AMD EPYC).", "rev-vdW-DF2 single point on a slab in our DFT code, with a search for lower electronic states, 2 runs (108 atoms): 31 to 1,487 s each on 16 vCPUs (AMD EPYC, Intel Xeon).", "r²SCAN+rVV10 single point on a slab in our DFT code, with a search for lower electronic states (108 atoms): 227 s on 16 vCPUs (AMD EPYC).", "optB88-vdW single point on a slab in our DFT code, with a search for lower electronic states (108 atoms): 95 s on 16 vCPUs (Intel Xeon).", "RPBE single point on a slab in our DFT code, with a search for lower electronic states (108 atoms): 122 s on 16 vCPUs (Intel Xeon).", "searches for saddles and their ends with a learned potential, and not DFT (115 atoms): 28 s on one shared H100.", "rev-vdW-DF2 single point on a slab in our DFT code, with a search for lower electronic states (115 atoms): 1,647 s on 32 vCPUs (Intel Xeon).", "r²SCAN+rVV10 single point on a slab in our DFT code, with a search for lower electronic states (115 atoms): 677 s on 32 vCPUs (AMD EPYC).", "optB88-vdW single point on a slab in our DFT code, with a search for lower electronic states (115 atoms): 254 s on 32 vCPUs (AMD EPYC).", "RPBE single point on a slab in our DFT code, with a search for lower electronic states (115 atoms): 1,520 s on 32 vCPUs (Intel Xeon).", "rev-vdW-DF2 force constants of an adsorbate by finite differences in our DFT code, 2 runs (115 atoms): 1,114 to 2,079 s each on 16 vCPUs (Intel Xeon)."]}